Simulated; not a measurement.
{"formula": "Ba3Sc4O9", "space_group": "R-3m", "property": "point defect", "of": {"defect": "La on Ba's site", "site": ["Ba", "6c", 0, 0, 0.4211]}, "method": {"name": "r²SCAN supercell at one k-point, searched from several starting structures in PBEsol, relaxed in VASP, given its energies by single points in our DFT code, corrected for its size, and set against HSE06's band edges", "program": "VASP 6.6.1 for the supercells' structures, with our DFT code for their energies, our DFT code for the band edges and the permittivity, our DFT code for the search for higher spins, and pydefect 0.10.1 for the correction", "known_error": "Twenty donors' levels were 0.15 eV from measured ones on average, but the seven deeper than 0.1 eV were 0.4 off and the worst 1.4; formation energies were 0.5 eV off for Schottky and Frenkel pairs, nearly all in halides, and a like calculation of neutral oxygen vacancies was 0.8 eV off. All those tests but the oxygen vacancies' had VASP's energies for the supercells, and not our DFT code's. For those energies the cells weren't relaxed again in our DFT code, which would usually change the energies only slightly. A capture's relaxation and emission peak are more sensitive to that."}, "notes": ["Charges from +1 to −1 were calculated, in a supercell of 64 atoms whose images lie 10.4 Å apart. There, at one mean-value k-point, away from Γ, VASP relaxed nine defect structures with PBEsol, and then, with r²SCAN, the best at each charge that the defect held. A relaxation stops, often at its first step in the second functional, once it is predicted to gain under 4 meV more in the first or 8 meV in the second, and that gain is counted. One that runs out of steps may have up to 50 meV left. The size correction (after Kumagai and Oba) uses a static permittivity of 24 to 31 by axis. Of two sites it is on the one that is lowest at a charge of +1, by 0.42 eV in PBEsol. Its other charges were started only there, and on another site its levels may differ.", "Where La has a partly filled d or f shell, its levels are less sure, since r²SCAN misplaces such a shell.", "The remaining notes are on the crystal's structure and ground state.", "The gap in r²SCAN is typically 20 to 30% too narrow, by our tests."], "structure": {"cell": {"a": 5.789, "c": 23.816}, "sites": [["Ba", "3a", 0, 0, 0], ["Ba", "6c", 0, 0, 0.4211], ["Sc", "6c", 0, 0, 0.1577], ["Sc", "6c", 0, 0, 0.2821], ["O", "9e", 0.5, 0, 0], ["O", "18h", 0.1614, 0.8386, 0.7769]], "relaxed_in": "r²SCAN", "starting_structure": "a calculated one, made by putting other elements into a structure from the Materials Project or the Crystallography Open Database and relaxing it with the learned potential PET-OMat"}, "values": {"host_band_gap_eV": 4.95, "stable_charges": [1, 0, -1], "transition_levels": [{"charges": "+1/0", "above_valence_band_eV": 4.06, "below_conduction_band_eV": 0.9}, {"charges": "0/-1", "above_valence_band_eV": 4.76, "below_conduction_band_eV": 0.19}], "formation_energy_with_fermi_level_at_valence_band_top_eV": {"+1": -3.09, "0": 0.96, "-1": 5.72}, "formation_energy_with_fermi_level_in_mid_gap_eV": -0.62, "growth_for_these_energies": {"favours_the_defect": "most", "chemical_potentials_from_elements_at_0_K_eV": {"La": -0.75, "Ba": 0.0}, "in_equilibrium_with": ["elemental Ba", "solid BaSc₂O₄ from the Materials Project", "solid Ba₂LaSc₃O₈ from our own calculations"]}, "unpaired_electrons": {"+1": 0, "0": 1, "-1": null}, "capture_of_a_carrier": {"charge_before": 0, "captures": "hole", "zero_phonon_line_eV": 4.06, "relaxation_energy_eV": 0.63, "mean_phonon_energy_meV": 59, "huang_rhys_factor": null, "classical_barrier_to_nonradiative_capture_eV": null, "emission_peak_if_radiative_eV": 3.43, "emission_width_at_300_K_eV": 0.5}}, "ground_state": {"method": "r²SCAN", "program": "our DFT code", "energy_above_hull_meV_per_atom": 0, "magnetic_order": "none"}, "notes_on_the_results": {"notes": ["Aligned by the mean electrostatic potential, HSE06's valence-band top lies 0.68 eV below r²SCAN's, and its conduction-band bottom 0.35 eV above r²SCAN's, whose gap is 3.92 eV with the supercell's settings. Unless it is said below, a deep level stays put while those edges move, so its depth changes by that edge's shift.", "The formation energies and levels are from single points in our DFT code with r²SCAN, at the same k-point, on the structures that VASP relaxed: the perfect cell's and the defect's at charges of +1, 0 and −1. The elements' energies are our DFT code's too, as the chemical potentials are. The structures, the spins, the orbitals that decide which states count and the relaxation that follows a capture are VASP's. So are r²SCAN's own gap and band edges above, and the energy by which the perfect crystal traps a carrier, which therefore compares only roughly with the energies here.", "At a charge of +1, it has 9 O at 2.38 to 2.95 Å, where Ba had 9 O at 2.68 to 2.94 Å. At a charge of 0, with one unpaired electron and 60% of the atoms' spin on one La and one Ba, it has 9 O at 2.45 to 3.02 Å, where Ba had 9 O at 2.68 to 2.94 Å. At a charge of −1, with two unpaired electrons and 44% of the atoms' spin on one La and one Ba, it has 8 O at 2.53 to 3.04 Å, where Ba had 9 O at 2.68 to 2.94 Å (of which 1 O is now 3.16 Å away).", "Where a closed shell's last filled and first empty orbitals lay close in energy and were at least partly localised, our DFT code relaxed it in r²SCAN both without spin and as a triplet. For the charge of −1, where they lay 0.31 eV apart, the triplet was then relaxed in VASP too, and there it lies 0.10 eV lower than the closed shell, and so takes its place. So the spin at −1 is unsure in r²SCAN. No state with opposed spins and no net moment was sought.", "At a charge of 0 the defect can capture a hole from the valence-band top, which frees 4.06 eV. The atoms then move, by 1.2 amu^½ Å in mass-weighted distance, and give 0.63 eV to phonons, so the emission peaks at 3.43 eV. Of that relaxation, 0.35 eV is the correction for the cell's size, mostly for the ions' polarisation beyond it. The motion and its forces are only those within the cell. By the forces that set off that motion, the phonons' mean energy is 59 meV. That makes the band 0.45 eV wide at half its height in the cold, and 0.50 eV at 300 K. The classical barrier to capture and the Huang–Rhys factor are too sensitive to the small forces that were left on the initial structure to be given. Any error in HSE06's gap passes into these energies. Stiff modes rule the phonons' mean energy, so a Huang–Rhys factor made from it would be a lower bound. The hole is taken from its band's edge, though by this method it first traps itself in this crystal, by 0.41 eV, which would lower the zero-phonon line by as much. In our tests in GaN, this method's emission peaks were 0.15 to 0.9 eV too low.", "O₂ is taken as no richer than at 1000 K and 1 bar, and all else is at 0 K. With the Fermi level less than 3.09 eV above the valence-band top its energy is below zero, so it would form until it had pushed the Fermi level back.", "The level (0/−1) lies inside r²SCAN's own conduction band, and would leave the gap if it moved with that edge to HSE06's. Each charge's spin was chosen in PBEsol, unless a triplet was run as above, and at a k-point that splits degenerate levels, so a higher one may be the true one. Only the nearest neighbours are listed, so longer bonds may be left out. HSE06 often makes so wide a gap too narrow, by a few tenths of an eV or, in the widest, by over 2 eV, so levels may lie further from one edge or both than is given, and one just inside the true gap may be missed. The edges' error also passes into the formation energies of charged states, and of those with a shallow or localised carrier."]}, "run_times": {"this_property": ["Our DFT code, r²SCAN single point, 5 runs: from 5 s (16 atoms, 49 k-points) to 59 s (64 atoms, 1 k-point, spin-polarised) on 4 vCPUs, summing to 2.4 min.", "Our DFT code, HSE06 single point with band energies (16 atoms, 25 k-points, bands at 4 k-points): 52 s on 16 vCPUs (AMD EPYC).", "Our DFT code, r²SCAN single point with band energies (16 atoms, 108 k-points, bands at 4 k-points): 9 s on 4 vCPUs (AMD EPYC).", "Our DFT code, r²SCAN DFPT Γ-point phonons, permittivity and Born charges with their ground state (16 atoms, 49 k-points, further k-points of its own for the field's response): 27 s on 16 vCPUs (AMD EPYC).", "pydefect, finite-size charge corrections, 13 runs: 1 to 4 s each on 4 vCPUs, summing to 29 s.", "Our DFT code, r²SCAN relaxation of a supercell's atoms, to compare its spins, 2 runs (64 atoms, 1 k-point): 60 s (2 steps) and 4.6 min (spin-polarised, 6 steps) on 4 vCPUs (Intel Xeon).", "Its runs, timed or not, include those on the perfect crystal, and any on an element, but not those behind its hull of competing phases."]}}